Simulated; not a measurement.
{"formula": "Y2GaAlGe", "space_group": "Pmmn", "property": "electric field gradients and quadrupole couplings", "method": {"name": "r²SCAN", "program": "dft", "known_error": "In our tests on 74 crystals, 83 quadrupole couplings of various elements lay typically 10% from the measured ones, and within 25% four times in five, though small ones can be far off."}, "notes": ["The gradients are for atoms at rest. Vzz is the tensor's principal value of largest size. A coupling is the size of eQVzz/h, for the isotope's tabulated quadrupole moment Q (Stone, IAEA, INDC(NDS)-0833, 2021)."], "caution": "Some of these results are doubtful; see the notes after them.", "values": {"sites": {"Y": {"Vzz_1e21_V_per_m2": -2.92, "asymmetry": 0.52}, "Ga": {"Vzz_1e21_V_per_m2": 6.55, "asymmetry": 0.02, "isotope": "69Ga", "quadrupole_coupling_size_MHz": 27.1, "highest_NQR_line_MHz": 13.5}, "Al": {"Vzz_1e21_V_per_m2": 3.29, "asymmetry": 0.16, "Vzz_axis": "along b", "isotope": "27Al", "quadrupole_coupling_size_MHz": 11.7, "highest_NQR_line_MHz": 3.48}, "Ge": {"Vzz_1e21_V_per_m2": 3.8, "asymmetry": 0.46, "isotope": "73Ge", "quadrupole_coupling_size_MHz": 18.0, "highest_NQR_line_MHz": 2.95}}}, "structure": {"origin_choice": 2, "cell": {"a": 4.274, "b": 7.231, "c": 7.514}, "sites": [["Y", "4e", 0.25, 0.5027, 0.2251], ["Ga", "2a", 0.25, 0.25, 0.5938], ["Al", "2b", 0.25, 0.75, 0.5834], ["Ge", "2b", 0.25, 0.75, 0.9128]], "relaxed_in": "r²SCAN", "starting_structure": "a calculated one from the Alexandria database"}, "ground_state": {"method": "r²SCAN", "program": "dft", "energy_above_hull_meV_per_atom": 95, "magnetic_order": "none"}, "notes_on_the_results": {"notes": ["By Löwdin's projections, Al's p orbital along the axis of Vzz holds 0.66 electrons, and the two across it 0.76 each on average. These counts move charge from anions to cations, so they compare only between sites with like neighbours, and to about 0.03 electron. In our tests an imbalance of under 0.2 electron followed the gradient poorly.", "At Y, Ga and Ge, a coarser mesh of k-points may change the gradient by up to a quarter, or by 0.04 × 10²¹ V/m² where it is small."]}, "run_times": {"this_property": ["r²SCAN single point with electric field gradients, 2 runs (10 atoms): 8 s (792 k-points) and 15 s (1,664 k-points) on 16 vCPUs (AMD EPYC).", "r²SCAN single point (10 atoms, 400 k-points): 39 s on 4 vCPUs (Intel Xeon).", "Together these used 8.7 vCPU-minutes."]}}